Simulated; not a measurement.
{"formula": "MnSeO3", "space_group": "P2_1/c", "property": "orbital make-up of the electronic states", "method": {"name": "r²SCAN+U (U = 1.7 eV on Mn), with Löwdin's projections of the states", "program": "our DFT code", "known_error": "In our tests on eleven compounds of Cr to Ni, VASP's U, which acts on other orbitals than our DFT code's, gave the d states 1 to 9 points more of the valence edge, in one made the lowest empty state another band's, and moved the d states' centre up by up to 0.4 eV and the anion's p down by up to 0.6 in the five where those were compared, while another choice of orbitals often changes a share by 10 to 60% of itself."}, "notes": ["Our DFT code projects the states on free atoms' orbitals, made orthogonal by Löwdin's method, and our own script averages over energy, so counts and shares are approximate.", "A shell's centre is the mean energy of the middle 80% of its filled states, over all its element's atoms, and its marks are the means around their 10% and 90% points. Its count includes its share of the bonds, so a formally empty shell has one too.", "What a shell has below the lowest energy that is counted, as in the 2s bands of N, O and F, is left out, so its count can be short.", "Energies are from the valence-band top, and states are counted down to −12 eV. A shell may have gaps between its marks, so its centre is a mean and needn't be a level. Weight in a distant band can pull a mark far out, and the centre too.", "The U lowers the filled states of the shell that it acts on and raises the empty ones, so these figures depend on its size.", "The shares of the highest filled and the lowest empty state are means over any states that are degenerate with them. Those within 0.3 eV can differ, since a flatter band nearby can outweigh that state.", "The rest of the states lies in shells that aren't named, such as most elements' outer s, or in no orbital, as between the atoms. Most metals' empty p shells aren't projected on, so their neighbours' counts and shares take in part of that weight.", "These states are calculated without spin–orbit coupling, which would split Se 4p.", "The remaining notes are on the crystal's structure and ground state.", "A real form can lie above another if it is made at high pressure or temperature. DFT can also misrank two forms, as r²SCAN puts rutile above anatase, and hcp Co above bcc.", "In our tests on oxides, the gap in r²SCAN with a U missed measured ones by 0.5 eV on average, and was about as often too wide as too narrow.", "r²SCAN+U can choose the wrong magnetic order, or give one to a crystal that really has none."], "caution": "The crystal's structure or ground state is in some doubt; see the notes after the results.", "values": {"filled_shells": {"Mn 3d": {"electrons_per_atom": 5.2, "centre_eV": -2.13, "lower_mark_eV": -4.6, "upper_mark_eV": -0.4}, "Se 4p": {"electrons_per_atom": 2.1, "centre_eV": -5.65, "lower_mark_eV": -7.2, "upper_mark_eV": -1.9}, "O 2p": {"electrons_per_atom": 5.0, "centre_eV": -3.66, "lower_mark_eV": -7.0, "upper_mark_eV": -1.2}}, "shares_within_0.3_eV_of_the_valence_band_top_percent": {"Mn 3d": 50, "O 2p": 41, "Se 4p": 3, "the rest": 5}, "shares_within_0.3_eV_of_the_conduction_band_bottom_percent": {"Se 4p": 47, "O 2p": 22, "Mn 3d": 8, "the rest": 24}, "shares_of_the_highest_filled_state_percent": {"Mn 3d": 45, "O 2p": 44, "Se 4p": 5, "the rest": 6}, "shares_of_the_lowest_empty_state_percent": {"Se 4p": 46, "O 2p": 20, "Mn 3d": 10, "the rest": 24}}, "structure": {"cell": {"a": 5.269, "b": 8.353, "c": 13.798, "beta": 98.89}, "sites": [["Mn", "4e", 0.0298, 0.2343, 0.2508], ["Mn", "4e", 0.4193, 0.0767, 0.6021], ["Se", "4e", 0.1331, 0.7177, 0.5034], ["Se", "4e", 0.4854, 0.5376, 0.3144], ["O", "4e", 0.0136, 0.2403, 0.8986], ["O", "4e", 0.1157, 0.2474, 0.091], ["O", "4e", 0.2291, 0.0446, 0.7406], ["O", "4e", 0.3087, 0.6082, 0.0016], ["O", "4e", 0.3302, 0.0633, 0.2756], ["O", "4e", 0.3567, 0.7244, 0.322]], "relaxed_in": "r²SCAN+U (U = 1.7 eV on Mn)", "starting_structure": "a measured one from the Crystallography Open Database"}, "ground_state": {"method": "r²SCAN+U", "program": "our DFT code", "energy_above_hull_meV_per_atom": 6, "magnetic_order": "antiferromagnetic"}, "notes_on_the_results": {"notes": ["The remaining notes are on the crystal's structure and ground state.", "The crystal lies 6 meV per atom above another structure of this formula, a measured one (COD 7008301) in space group P2_1/c too but with its atoms arranged differently."]}, "run_times": {"this_property": ["Our DFT code, r²SCAN+U single point with density of states (40 atoms, 45 k-points, 308-point k-mesh for the density of states, spin-polarised): 7.0 min on 16 vCPUs (AMD EPYC)."]}}